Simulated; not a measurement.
{"formula": "C7H6BFO2", "space_group": "P-1", "property": "refractive index and optical absorption", "method": {"name": "r²SCAN+rVV10 by independent particles, moved to HSE06's gap, without excitons, local fields, phonons or spin–orbit coupling", "program": "dft", "known_error": "In our tests on three crystals of molecules or rare-gas atoms the refractive index was 6 to 9% too high, partly because their relaxed cells are denser than the measured ones."}, "notes": ["Local fields, which are strong in a molecule or a molecular ion, would lower the index most along its bonds, and can halve the birefringence, though they hardly changed a carbonate's.", "The onsets rest on HSE06's gap, which is too narrow in such crystals, and leave out excitons, which lower a real edge and so take back much of that error, or reverse it. In our two tests, that gap lay 0.3 and 0.4 eV above the measured edge of absorption.", "Coordinates of k are in the reciprocal axes of the conventional cell.", "The remaining notes are on the crystal's structure and ground state.", "In a crystal of molecules, the gap in r²SCAN+rVV10 was typically 35 to 45% narrower than by G₀W₀ in our tests."], "values": {"refractive_index_at_long_wavelengths": 1.73, "electronic_permittivity": 3.0, "refractive_index_at_589_nm": 1.77, "refractive_index_at_589_nm_by_polarisation": {"at 29° from a": 1.5, "at 31° from b": 1.86, "at 32° from c": 1.93}, "birefringence_at_long_wavelengths": 0.381, "birefringence_at_589_nm": 0.424, "abbe_number": 26, "onset_of_direct_absorption_at_1_per_μm_eV": 5.16, "onset_above_band_gap_eV": 0.17, "onset_of_direct_absorption_at_10_per_μm_eV": 5.24, "direct_absorption_at_589_nm_per_μm": 0, "efficiency_of_an_ideal_solar_cell_0.5_μm_thick_by_direct_absorption_percent": 0.0}, "structure": {"cell": {"a": 3.778, "b": 6.251, "c": 13.835, "alpha": 97.7, "beta": 92.81, "gamma": 100.65}, "sites": [["C", "2i", 0.0126, 0.1666, 0.1084], ["C", "2i", 0.0273, 0.6201, 0.3108], ["C", "2i", 0.0684, 0.7303, 0.7933], ["C", "2i", 0.0737, 0.496, 0.2222], ["C", "2i", 0.1573, 0.481, 0.6181], ["C", "2i", 0.2511, 0.8366, 0.7232], ["C", "2i", 0.2894, 0.7063, 0.6369], ["H", "2i", 0.1352, 0.7956, 0.3256], ["H", "2i", 0.1649, 0.0349, 0.1127], ["H", "2i", 0.2016, 0.3892, 0.5492], ["H", "2i", 0.2319, 0.8988, 0.9399], ["H", "2i", 0.3583, 1.0118, 0.7349], ["H", "2i", 0.4248, 0.2945, 0.9565], ["B", "2i", 0.2711, 0.5405, 0.1296], ["O", "2i", 0.2266, 0.3416, 0.0664], ["O", "2i", 0.4615, 0.7283, 0.1055], ["F", "2i", 0.4646, 0.8043, 0.5668]], "relaxed_in": "r²SCAN+rVV10", "starting_structure": "a measured one from the Crystallography Open Database"}, "ground_state": {"method": "r²SCAN+rVV10", "program": "dft", "energy_above_hull_meV_per_atom": 257, "magnetic_order": "none"}, "notes_on_the_results": {"notes": ["Every transition is moved up by 0.82 eV, which makes the least direct gap 5.16 eV, as in HSE06. The band gap in HSE06 is 4.99 eV, and without phonons nothing is absorbed between the two.", "The transition across r²SCAN+rVV10's least direct gap, at the zone-boundary point k = (0.5, −0.5, 0), is allowed: its Kane energy 2|p|²/m is 1.27 eV, as a mean over polarisations. Another strong transition lies only 0.15 eV higher, and isn't counted.", "Some polarisation reaches 1 per μm at 5.16 eV, and at 5.34 eV all of them do, a spread of 0.18 eV. The first polarisation lies at 18° from c and the last at 26° from a, 88° apart.", "Up to 12 eV, the mean ε₂, smoothed by 0.1 eV, has peaks of 7.6 at 5.8 eV, 0.88 at 8.8 eV and 1.3 at 9.8 eV.", "The remaining notes are on the crystal's structure and ground state.", "Its volume ends 5% smaller than in the measured structure from which it began. The calculation leaves out thermal and zero-point expansion."]}, "run_times": {"this_property": ["HSE06 single point with band energies (34 atoms, 20 k-points, bands at 8 k-points): 13 s on 16 vCPUs (AMD EPYC).", "r²SCAN+rVV10 single point with independent-particle optics (34 atoms, 56 k-points, 28-point k-mesh for the optics, 136 bands, k·p interpolation between the k-points): 18 s on 16 vCPUs (AMD EPYC).", "r²SCAN+rVV10 single point with independent-particle optics (34 atoms, 56 k-points, 1 k-point for the optics, 51 empty bands): 16 s on 16 vCPUs (AMD EPYC).", "Together these used 13 vCPU-minutes."]}}